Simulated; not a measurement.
{"formula": "Bi3Mn2O7", "space_group": "P2_1", "property": "spontaneous polarisation and its reversal", "method": {"name": "r²SCAN+U (U = 1.7 eV on Mn), by the Berry phase along a path from a relaxed non-polar structure, at 0 K", "program": "The DFT code, with our own scripts for that structure, the path, the branch and the barrier", "known_error": "In our tests on 22 ferroelectric phases, the polarisation at 0 K was typically 28% from the one measured at finite temperature and usually too high, by half or more in all five with barriers under 5 meV per atom. At worst it was 6.6 times the measured one in SrBi₂Ta₂O₉ and 3.5 times in Sn₂P₂S₆, or 1.9 and 2.3 times other published values, which we took up only after seeing those misses. No measurement tests the barrier or the field."}, "notes": ["The polarisation is the change from the reference, a non-polar structure halfway to the reversed crystal, on the one branch that the Berry phase follows over 11 points of a path from there to the crystal, which are interpolated and not relaxed. It is the charge that this route carries, and one that moves other atoms, or turns whole molecules, can give another size or the opposite sign.", "The reference is the top of the path. Another route could be easier.", "References were sought only in the crystal's primitive cell. An antipolar order that needs a larger cell wasn't tried, and could lie far lower, even below the crystal.", "Where a cation has a lone pair, as Pb, Bi and Sn can, r²SCAN can greatly overstate the polar distortion, as it did in PbTiO₃ and Sn₂P₂S₆.", "Spin–orbit coupling, which the path leaves out, may narrow the gap along it, and if it closes the gap the polarisation doesn't hold.", "The remaining notes are on the crystal's structure and ground state.", "In our tests on oxides, the gap in r²SCAN with a U missed measured ones by 0.5 eV on average, and was about as often too wide as too narrow.", "r²SCAN+U can choose the wrong magnetic order, or give one to a crystal that really has none."], "caution": "Some of these results are doubtful; see the notes after them.", "values": {"spontaneous_polarisation_μC_per_cm2": 61.2, "switching_barrier_upper_bound_meV_per_atom": 64.9, "polar_well_depth_upper_bound_meV_per_atom": null, "ideal_switching_field_upper_bound_MV_per_cm": null, "its_components_along_the_axes_μC_per_cm2": {"b": 61.2}, "quanta_between_branches_μC_per_cm2": {"b": 27.5}, "shifts_along_the_polarisation_Å": {"Bi1": 0.01, "Bi2": 0.68, "Bi3": 0.43, "Mn1": -0.09, "Mn2": 0.32, "O1": 1.03, "O2": 0.02, "O3": -0.27, "O4": -0.28, "O5": 0.08, "O6": -0.38, "O7": -0.2}, "reference_band_gap_eV": 0.42, "reference_energy_above_the_crystal_meV_per_atom": null, "reference_structure": {"space_group": "P2_1/m", "cell": {"a": 5.539, "b": 5.551, "c": 11.439, "beta": 102.59}, "sites": [["Bi", "2e", 0.0977, 0.25, 0.1313], ["Bi", "2e", 0.2697, 0.25, 0.4951], ["Bi", "2e", 0.3505, 0.25, 0.8659], ["Mn", "2e", 0.6481, 0.25, 0.3119], ["Mn", "2e", 0.8638, 0.25, 0.6717], ["O", "2e", 0.0145, 0.25, 0.9332], ["O", "2e", 0.4692, 0.25, 0.1181], ["O", "2e", 0.8675, 0.25, 0.4862], ["O", "4f", 0.1266, 0.0178, 0.7359], ["O", "4f", 0.375, 0.007, 0.3532]]}}, "structure": {"cell": {"a": 5.644, "b": 6.008, "c": 10.722, "beta": 105.64}, "sites": [["Bi", "2a", 0.0195, 0, 0.1479], ["Bi", "2a", 0.257, 0.111, 0.5364], ["Bi", "2a", 0.489, 0.0702, 0.8819], ["Mn", "2a", 0.1554, 0.4833, 0.3038], ["Mn", "2a", 0.3827, 0.5507, 0.7002], ["O", "2a", -0.1333, 0.1705, 0.9652], ["O", "2a", 0.0755, 0.7445, 0.6996], ["O", "2a", 0.0727, 0.2099, 0.6771], ["O", "2a", 0.3082, 0.4515, 0.5065], ["O", "2a", 0.3414, 0.2795, 0.2288], ["O", "2a", 0.3886, 0.4342, 0.8904], ["O", "2a", 0.4181, 0.6977, 0.2972]], "relaxed_in": "r²SCAN+U (U = 1.7 eV on Mn)", "starting_structure": "a calculated one from the Materials Project"}, "ground_state": {"method": "r²SCAN+U", "program": "dft", "energy_above_hull_meV_per_atom": 59, "magnetic_order": "antiferromagnetic"}, "notes_on_the_results": {"notes": ["Relaxed with its symmetry held, the reference came out 64.9 meV per atom above the crystal. It is given with its own axes, origin and order of sites.", "The shifts of the crystal's sites run from the reference to the crystal, and are measured from the mean of the O atoms. The largest shift in any direction is 1.15 Å, of O.", "The ideal field, which is too unsure to be given as a value, came out as 27.2 MV/cm, from the path's steepest slope of the energy against the polarisation, with the whole crystal turning over at once. Real crystals switch at far lower fields, by moving the walls between domains, if they don't break down first.", "The path has a gap at every point that was calculated.", "Another reference, in space group P2_1/m, lies 101 meV per atom above the crystal. Its unrelaxed path's barrier is 101 meV per atom. By that route the polarisation would be 88.7 μC/cm² along +b, since other atoms end in other places, and so more or less charge is carried across the crystal.", "Another reference, in space group C222_1, lies 169 meV per atom above the crystal. Its unrelaxed path's barrier is 169 meV per atom. By that route the polarisation would be 88.7 μC/cm² along +b, since other atoms end in other places, and so more or less charge is carried across the crystal.", "With a U this crystal's electrons have several states, which weren't searched again in the reference. That could therefore lie lower, so its energy, the well's depth and the field aren't given as values. Where a reference slides back into the crystal, it is relaxed again from a symmetric filling of the orbitals, which can leave it tens of meV per atom too high.", "The remaining notes are on the crystal's structure and ground state.", "The crystal's relaxation moved far from the starting structure.", "In rougher runs, whose k-points may differ, another magnetic order lies only 1.8 meV per Mn below the one that is given, and has a gap in r²SCAN+U that is about 0.4 eV wider."]}, "run_times": {"this_property": ["r²SCAN+U relaxation, 6 runs (24 atoms, spin-polarised): from 18 s (60 k-points, 2 steps) to 80 s (72 k-points, 5 steps) on 16 vCPUs, summing to 4.5 min.", "r²SCAN+U single point, 3 runs (24 atoms, spin-polarised): from 65 s to 1.9 min (both of those: 120 k-points) on 16 vCPUs (Intel Xeon), summing to 4.5 min.", "r²SCAN+U single point with band energies, 8 runs (24 atoms, spin-polarised): from 39 s (120 k-points, bands at 15 k-points) to 3.5 min (120 k-points, bands at 193 k-points) on 16 vCPUs, summing to 11 min.", "r²SCAN+U single point with Berry-phase polarisation, 32 runs (24 atoms, spin-polarised): from 21 s to 2.5 min (both of those: 75 k-points) on 16 vCPUs, summing to 27 min.", "Together these used 13 vCPU-hours."]}}